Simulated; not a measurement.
{"formula": "Tl2S", "space_group": "R3", "property": "an insulator's quasiparticle gap, as photoemission measures it", "method": {"name": "G₀W₀, starting from the crystal as relaxed in r²SCAN+rVV10", "program": "dft", "settings": {"start": "r²SCAN"}, "as_run": ["G₀W₀ from r²SCAN, by the DFT code, on the structure that r²SCAN+rVV10 relaxed in the DFT code, with the screening's full dependence on frequency and without spin–orbit coupling or phonons."], "by_quantity": ["band gap, least direct gap: G₀W₀ from r²SCAN"], "in_general": "One step of many-body perturbation theory corrects a starting functional's band edges for screened exchange and correlation. Excitons, phonons and spin–orbit coupling, which usually lower absorption edges, are left out. Started from r²SCAN it averaged 0.1 eV above 24 simple solids' measured gaps, and started from HSE06 0.3, scattering by 0.2. From r²SCAN, shallow filled d levels left gaps too narrow, by 1.4 eV in CuCl and 0.5 in ZnO, probably partly because our basis is incomplete. The DFT code calculates the quasiparticle levels. Our own scripts extrapolate them in plane waves and k-points, interpolate the corrections onto the crystal's denser bands, and for heavy atoms may estimate spin–orbit coupling from its effect in r²SCAN."}, "notes": ["G₀W₀ from r²SCAN, by the DFT code, on the structure that r²SCAN+rVV10 relaxed in the DFT code, with the screening's full dependence on frequency and without spin–orbit coupling or phonons."], "values": {"band_gap_by_G₀W₀_from_r²SCAN_in_eV": 1.58, "least_direct_gap_by_G₀W₀_from_r²SCAN_in_eV": 1.7, "excess_of_the_least_direct_gap_over_the_band_gap_by_G₀W₀_from_r²SCAN_in_eV": 0.12}, "structure": {"cell": {"a": 12.185, "c": 18.175}, "sites": [["Tl", "9b", 0.0758, 0.8754, 0], ["Tl", "9b", 0.0918, 0.5611, 0.9788], ["Tl", "9b", 0.0926, 0.5666, 0.3093], ["Tl", "9b", 0.197, 0.4231, 0.8488], ["Tl", "9b", 0.202, 0.0775, 0.8268], ["Tl", "9b", 0.2041, 0.0809, 0.4933], ["S", "3a", 0, 0, 0.1147], ["S", "3a", 0, 0, 0.3818], ["S", "3a", 0, 0, 0.7142], ["S", "9b", 0.0021, 0.6601, 0.1021], ["S", "9b", 0.0074, 0.3413, 0.7239]], "relaxed_in": "r²SCAN+rVV10", "starting_structure": "a measured one from the Crystallography Open Database"}, "notes_on_the_results": {"notes": ["Band gap by G₀W₀: 1.58 eV, indirect, from Γ to the zone-boundary point k = (0, 0.5, 1). The least direct gap is 1.70 eV, at a point near k = (0.13, 0.16, 0.37). Here k is in the reciprocal axes of the conventional cell.", "In r²SCAN without rVV10, G₀W₀'s two edge states lie 1.19 eV apart. With bare exact exchange in place of r²SCAN's exchange and correlation they would lie 5.5 eV apart, so screening takes back 3.9 eV. The quasiparticles' weights Z are 0.76 at the top and 0.79 at the bottom.", "Convergence: 8 k-points, with the screening and the empty bands cut off at 100 eV, give an unconverged 1.41 eV. Extrapolating the mesh, from 4 and 8 points, changes that by +0.03 eV. Extrapolating the basis, by runs with harder PAW files and cutoffs of up to 260 eV on a coarser mesh, and by a remainder that is fitted to higher cutoffs in small cells, changes it by +0.14 eV. The numerical error is about ±0.06 eV, mostly from the basis.", "Spin–orbit coupling narrows r²SCAN's gap by 0.14 eV, and with its effect on each edge G₀W₀ would give about 1.43 eV."], "on_the_method": {"caveats": ["The numerical error is about ±0.06 eV, mostly from the basis."], "uncertainty_of_the_calculation": {"band gap": "0.06 eV"}}}, "run_times": {"this_calculation": ["G₀W₀@r²SCAN quasiparticle energies with their ground state, 2 runs (27 atoms): 20 s (4 k-points, 1,913 bands, 100 eV screening cutoff) and 80 s (1 k-point, 3,965 bands, 165 eV screening cutoff) on 16 vCPUs (AMD EPYC).", "G₀W₀@r²SCAN quasiparticle energies with their ground state, 2 runs (27 atoms): 37 s (2×2×2 k-mesh, 1,913 bands, 100 eV screening cutoff) and 1.7 min (1 k-point, 7,632 bands, 260 eV screening cutoff) on 60 vCPUs (AMD EPYC).", "G₀W₀@r²SCAN quasiparticle energies with their ground state, 2 runs (27 atoms, 1 k-point): 83 s (1,913 bands, 100 eV screening cutoff) and 2.5 min (2,119 bands, 105 eV screening cutoff) on 4 vCPUs (AMD EPYC).", "r²SCAN single point (27 atoms, 3×3×3 k-mesh): 56 s on 4 vCPUs (AMD EPYC).", "r²SCAN single point (27 atoms, 50 k-points): 26 s on 16 vCPUs (AMD EPYC).", "r²SCAN single point with band energies, 5 runs (27 atoms, 3×3×3 k-mesh): from 7 s (bands at 3 k-points) to 41 s (bands at 50 k-points) on 16 vCPUs, summing to 1.9 min.", "r²SCAN+SOC single point with band energies (27 atoms, 3×3×3 k-mesh, with a search for the band edges over many further k-points): 35 s on 16 vCPUs (AMD EPYC).", "r²SCAN+rVV10 single point with band energies (27 atoms, 3×3×3 k-mesh, bands at 3 k-points): 13 s on 16 vCPUs (Intel Xeon).", "Together these used 3.9 vCPU-hours."]}}